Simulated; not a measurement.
{"formula": "CaMgAg", "space_group": "P-62m", "property": "orbital make-up of the electronic states", "method": {"name": "r²SCAN, with Löwdin's projections of the states", "program": "our DFT code", "known_error": "In our tests on 61 crystals, our DFT code and VASP agreed within 0.05 eV on a centre and 1 point on a share nine times in ten, but another choice of orbitals often changes a share by 10 to 60% of itself, and typically moves a centre by 0.1 eV, or by 0.3 for an early metal's d and 0.7 for a metal's p."}, "notes": ["Our DFT code projects the states on free atoms' orbitals, made orthogonal by Löwdin's method, and our own script averages over energy, so counts and shares are approximate.", "A shell's centre is the mean energy of the middle 80% of its filled states, over all its element's atoms, and its marks are the means around their 10% and 90% points. Its count includes its share of the bonds, so a formally empty shell has one too.", "Energies are from the Fermi level, and states are counted down to −12 eV. A shell may have gaps between its marks, so its centre is a mean and needn't be a level. Weight in a distant band can pull a mark far out, and the centre too.", "Densities of states are of both spins, and are converged to about 5%, except beside narrow peaks and in dips. Those at the Fermi level are averaged over about 0.1 eV, so beside a steep edge they take in its tail.", "The empty d shell of Ca is projected on for the shares, and not for the counts.", "The d shell of Ca is wide enough to take in part of the neighbours' states, so its weight at the Fermi level can be too high."], "caution": "Some of these results are doubtful; see the notes after them.", "structure": {"cell": {"a": 7.651, "c": 4.414}, "sites": [["Ca", "3f", 0.4118, 0, 0], ["Mg", "3g", 0.7574, 0, 0.5], ["Ag", "1a", 0, 0, 0], ["Ag", "2d", "1/3", "2/3", 0.5]], "relaxed_in": "r²SCAN", "starting_structure": "a calculated one from the Open Quantum Materials Database"}, "values": {"filled_shells": {"Ag 4d": {"electrons_per_atom": 9.9, "centre_eV": -5.22, "lower_mark_eV": -5.5, "upper_mark_eV": -5.0}}, "states_at_the_fermi_level_per_eV_per_atom": 0.52, "mean_states_per_eV_per_atom_in_ranges_from_the_fermi_level": {"−1.5 to 0 eV": 0.4, "−0.3 to 0 eV": 0.48, "0 to 0.3 eV": 0.64, "0 to 1.5 eV": 0.59}, "shares_at_the_fermi_level_percent": {"Ca 3d": 36, "Ag 4d": 2, "the rest": 62}, "states_at_the_fermi_level_per_eV_per_atom_of_its_element": {"Ca 3d": 0.57, "Ag 4d": 0.027}}, "ground_state": {"method": "r²SCAN", "program": "our DFT code", "energy_above_hull_meV_per_atom": 9, "magnetic_order": "none"}, "notes_on_the_results": {"notes": ["Within 1.5 eV of the Fermi level the density of states, per eV and atom and averaged over about 0.1 eV, is highest (0.73) at +0.35 eV. Within 1.5 eV of the Fermi level it is lowest (0.29) at −1.05 eV.", "The rest of the states lies in shells that aren't named, such as most elements' outer s, or in no orbital, as between the atoms. At the Fermi level it is so large that the named shells are a poor description. Most metals' empty p shells aren't projected on, so their neighbours' counts and shares take in part of that weight.", "The remaining notes are on the crystal's structure and ground state.", "The crystal lies 9 meV per atom above another structure of this formula, one from OQMD in space group Pnma."]}, "run_times": {"this_property": ["Our DFT code, r²SCAN single point with density of states, 2 runs (9 atoms, 288 k-points, 1,500-point k-mesh for the density of states): 25 to 38 s each on 16 vCPUs.", "Of these, the runs added for the analysis of the shells (methods run: r²SCAN) used 10 vCPU-minutes.", "Of these, the runs added for the analysis of the Fermi level (methods run: r²SCAN) used 6.7 vCPU-minutes.", "A calculation may also rest on runs that weren't added for it."]}}